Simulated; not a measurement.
{"formula": "HfWSi", "space_group": "Pnma", "property": "relaxed structure and formation energy", "method": {"name": "r²SCAN", "program": "dft", "known_error": "On alloys and other crystals with few anions or none in our tests, it missed measured formation enthalpies by 0.05 eV per atom and volumes by 1.5% on average. Its competing phases and elements may have used one too. Put on one zero, their energies agreed within 0.13 meV per atom in nine of ten, but about one magnetic run in fifty ended in another state."}, "notes": ["A learned potential took the relaxation's first steps, and DFT finished it. No distortion of lower symmetry was looked for, except any that an order of spins or orbitals brings, so the crystal may be unstable against one.", "The values with spin–orbit coupling rest on a further run, with no atom moved. All the others leave it out.", "The hull is built from a list of measured and predicted phases of these elements, in the same method. Most of those were relaxed by a learned potential and then loosely by DFT, which in a few left the potential's cell as it was.", "In our tests the cohesive energies of 22 transition metals missed by 0.4 eV per atom on average, and a compound carries its elements' errors in proportion.", "The states at the Fermi level are averaged over about 0.1 eV.", "The formation energy is relative to hcp Hf, bcc W and diamond Si."], "structure": {"cell": {"a": 6.905, "b": 3.502, "c": 8.158}, "sites": [["Hf", "4c", 0.0417, 0.25, 0.1668], ["W", "4c", 0.1332, 0.25, 0.5605], ["Si", "4c", 0.2564, 0.25, 0.86]], "relaxed_in": "r²SCAN", "before_relaxation": {"source": "a calculated one from the Materials Project", "space_group": "Pnma", "cell": {"a": 6.914, "b": 3.496, "c": 8.153}, "sites": [["Hf", "4c", 0.0421, 0.25, 0.1667], ["W", "4c", 0.1334, 0.25, 0.5607], ["Si", "4c", 0.2561, 0.25, 0.8601]]}}, "values": {"formation_energy_eV_per_atom": -0.654, "energy_above_hull_meV_per_atom": 0, "cohesive_energy_eV_per_atom": 6.99, "band_gap_eV": 0.0, "states_at_fermi_level_per_eV_per_atom": 0.36, "unenhanced_sommerfeld_coefficient_mJ_per_K2_per_mol_of_atoms": 0.84, "density_g_per_cm3": 13.15, "volume_Å3_per_atom": 16.44, "magnetic_order": "none", "formation_energy_with_spin_orbit_eV_per_atom": -0.655, "band_gap_with_spin_orbit_eV": 0.0, "states_at_fermi_level_with_spin_orbit_per_eV_per_atom": 0.33, "dimensions_of_bonding": 3, "is_polar": false, "nearest_neighbours_Å": {"W–Si": 2.51, "Hf–Si": 2.71}, "neighbours": {"Hf": "5 Si (2 at 2.71, 2 at 2.74 and 1 at 2.91 Å), 6 W at 2.98 to 3.38 Å and 4 Hf (2 at 3.29 and 2 at 3.50 Å)", "W": "4 Si (2 at 2.51, 1 at 2.59 and 1 at 2.68 Å), 4 W (2 at 2.72 and 2 at 3.50 Å) and 6 Hf at 2.98 to 3.38 Å", "Si": "4 W (2 at 2.51, 1 at 2.59 and 1 at 2.68 Å) and 5 Hf (2 at 2.71, 2 at 2.74 and 1 at 2.91 Å)"}, "shortest_distances_of_other_pairs_Å": {"Si–Si": 3.5}, "lowest_mixture_of_other_formulas": [{"formula": "Hf2WSi2", "space_group": "P4/mbm", "share_of_atoms": 0.833, "formation_energy_eV_per_atom": -0.743, "structure_is_from": "Alexandria"}, {"formula": "W", "share_of_atoms": 0.167}], "energy_above_that_mixture_meV_per_atom": -34}, "notes_on_the_results": {"notes": ["Learned potentials relaxed some other structures of this formula and put them higher, and DFT didn't calculate them. The nearest is in space group Amm2, and is estimated to lie about 295 meV per atom higher.", "The relaxed crystal is itself among the listed phases, one from the Materials Project, and the Materials Project or the COD lists a sample in its space group.", "No lower state came from starting with parallel spins."]}, "run_times": {"relaxation_and_ground_state": ["r²SCAN single point, 4 runs (12 atoms): from 14 s (60 k-points, spin-polarised) to 34 s (432 k-points) on 4 vCPUs (AMD EPYC), summing to 85 s.", "r²SCAN single point (12 atoms, 168 k-points, spin-polarised, light settings): 27 s on 16 vCPUs (Intel Xeon).", "r²SCAN relaxation, 2 runs (12 atoms): 8 s (192 k-points, 5 steps) and 24 s (432 k-points, 4 steps) on 16 vCPUs (AMD EPYC).", "r²SCAN single point with band energies (12 atoms, 240 k-points, bands at 204 k-points): 43 s on 4 vCPUs (Intel Xeon).", "r²SCAN single point with density of states (12 atoms, 108 k-points, 864-point k-mesh for the density of states): 62 s on 4 vCPUs (Intel Xeon).", "r²SCAN+SOC single point with density of states (12 atoms, 108 k-points, 864-point k-mesh for the density of states): 4 s on one H100 GPU.", "Together these used 28 vCPU-minutes and 4 s of an H100."]}}